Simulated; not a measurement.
{"formula": "Li2VBr2Cl2", "space_group": "Cmmm", "property": "magnetic ground state among collinear orders", "method": {"name": "r²SCAN+U (U = 1 eV on V)", "program": "dft", "known_error": "On oxides and halides with a U in our tests, it told rightly whether a magnet has a net moment or is an antiferromagnet in 158 of 184, missed measured ordered moments by 0.3 μB on average, and gave an order to 10 of 11 that really have none. Its competing phases and elements may have used any of our builds. Put on one zero, their energies agreed within 0.13 meV per atom in nine of ten, but about one magnetic run in fifty ended in another state."}, "notes": ["The moments are spins alone, and a site's is that within a sphere whose radius is about 0.4 of its atom's shortest bond.", "In our tests on five chlorides and bromides, the gap in r²SCAN with a U was up to 1.5 eV too narrow."], "caution": "Some of these results are doubtful; see the notes after them.", "values": {"magnetic_order": "antiferromagnetic", "kind_of_order_is_decided_in_this_method": true, "net_moment_μB_per_formula_unit": 0.0, "site_moments_μB": {"V": [2.5, -2.5]}, "list_of_orders": [{"order": "the ground state's order (spins opposed in all of the V–V pairs at 3.74 Å and half at 6.56 Å)", "energy_meV_per_magnetic_atom": -14.3}, {"order": "spins opposed in all of the V–V pairs at 3.74 Å and none at 6.56 Å", "energy_meV_per_magnetic_atom": -14.1}, {"order": "spins opposed in all of the V–V pairs at 3.74 Å and all at 6.56 Å", "energy_meV_per_magnetic_atom": -13.7}, {"order": "spins opposed in half of the V–V pairs at 3.74 Å and half at 6.56 Å", "energy_meV_per_magnetic_atom": -7.8}, {"order": "parallel spins", "energy_meV_per_magnetic_atom": 0}]}, "structure": {"cell": {"a": 7.399, "b": 10.869, "c": 3.703}, "sites": [["Li", "4e", 0.25, 0.25, 0], ["V", "2c", 0.5, 0, 0.5], ["Br", "4g", 0.2468, 0, 0], ["Cl", "4j", 0, 0.2688, 0.5]], "relaxed_in": "r²SCAN+U (U = 1 eV on V)", "starting_structure": "a calculated one, made by putting other elements into a structure from the Materials Project or the Crystallography Open Database and relaxing it with the learned potential PET-OMat"}, "ground_state": {"method": "r²SCAN+U", "program": "dft", "energy_above_hull_meV_per_atom": 10}, "notes_on_the_results": {"notes": ["By their coarse meshes of k-points, the list's energies can be several meV off.", "The crystal's relaxation began in space group C2/m with 7 atoms in the primitive cell, and ended within 0.03 Å of the higher symmetry of space group Cmmm.", "Spins are opposed in all of the V–V pairs at 3.70 Å. The spins form alternating (111) layers, 3.2 Å apart.", "This is the lowest state found from nine collinear starts. The list's distances and energies, per V, are from rougher runs with fewer k-points, on the structure relaxed from parallel spins. With the two compared states relaxed and with the full k-points, this state lies 16.6 meV per V below parallel spins. The list leaves out further states, from −7.6 up."]}}